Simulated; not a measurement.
{"formula": "Na3MgIr2O6", "space_group": "C2/m", "property": "relaxed structure and formation energy", "method": {"name": "r²SCAN", "program": "Our DFT code, and our DFT code for spin–orbit coupling, in r²SCAN's locally collinear form", "known_error": "On oxides and halides in our tests, it missed measured formation enthalpies by 0.07 eV per atom and volumes by 1% on average. Its competing phases and elements may have used any of our builds. Put on one zero, their energies agreed within 0.13 meV per atom in nine of ten, but about one magnetic run in fifty ended in another state."}, "notes": ["A learned potential took the relaxation's first steps, and DFT finished it. No distortion of lower symmetry was looked for, except any that an order of spins or orbitals brings, so the crystal may be unstable against one.", "The values with spin–orbit coupling rest on a further run, with no atom moved and the spins started along c. All the others leave it out. In our tests on six compounds, our DFT code and VASP differed by 0.01 eV per atom on average in the coupling's effect on the formation energy.", "The hull is built from a list of measured and predicted phases of these elements, in the same method. Most of those were relaxed by a learned potential and then loosely by DFT, which in a few left the potential's cell as it was.", "In our tests the cohesive energies of 22 transition metals missed by 0.4 eV per atom on average, and a compound carries its elements' errors in proportion.", "A label such as Na1 counts that element's sites, in the structure's order.", "The formation energy is relative to bcc Na, hcp Mg, fcc Ir and O₂ molecules.", "Our list of phases has no other structure of this formula, so none was compared.", "Its gap is called direct or indirect in the zone of the magnetic cell, which is twice as large as the crystal's primitive cell and folds its bands.", "With spin–orbit coupling a gap in r²SCAN is usually too narrow, so it needn't be nearer the real one than the gap without.", "r²SCAN can choose the wrong magnetic order, or give one to a crystal that really has none."], "caution": "Some of these results are doubtful; see the notes after them.", "values": {"formation_energy_eV_per_atom": -1.591, "energy_above_hull_meV_per_atom": 0, "cohesive_energy_eV_per_atom": 4.61, "band_gap_eV": 0.64, "gap_is_direct": true, "least_direct_gap_eV": 0.64, "density_g_per_cm3": 7.39, "volume_Å3_per_atom": 10.74, "magnetic_order": "antiferromagnetic", "kind_of_order_is_decided_in_this_method": false, "net_moment_μB_per_formula_unit": 0.0, "formation_energy_with_spin_orbit_eV_per_atom": -1.604, "band_gap_with_spin_orbit_eV": 0.49, "dimensions_of_bonding": 3, "is_polar": false, "nearest_neighbours_Å": {"Ir–O": 2.05, "Mg–O": 2.08, "Na–O": 2.31}, "neighbours": {"Na1": "6 O (2 at 2.36 and 4 at 2.40 Å) [NaO₆ octahedron, angles 80 to 100°]", "Na2": "6 O (2 at 2.31, 2 at 2.34 and 2 at 2.39 Å) [NaO₆ octahedron, angles 79 to 104°]", "Mg": "6 O (4 at 2.08 and 2 at 2.10 Å) [MgO₆ octahedron, angles 84 to 96°]", "Ir": "6 O (2 at 2.05, 2 at 2.08 and 2 at 2.09 Å) [IrO₆ octahedron, angles 80 to 99°]", "O1": "2 Ir at 2.08 Å, 1 Mg at 2.10 Å and 3 Na (2 at 2.31 and 1 at 2.36 Å)", "O2": "2 Ir at 2.05 and 2.09 Å, 1 Mg at 2.08 Å and 3 Na (1 at 2.34, 1 at 2.39 and 1 at 2.40 Å)"}, "shortest_distances_of_other_pairs_Å": {"Ir–Ir": 2.91, "Na–Na": 2.98, "Mg–Ir": 3.05, "Na–Ir": 3.12, "Na–Mg": 3.15}, "lowest_mixture_of_other_formulas": [{"formula": "Na3IrO4", "space_group": "C2/m", "share_of_atoms": 0.667, "formation_energy_eV_per_atom": -1.464, "structure_is_from": "our own calculations"}, {"formula": "MgO", "space_group": "Fm-3m", "share_of_atoms": 0.167, "formation_energy_eV_per_atom": -2.973, "structure_is_from": "the Materials Project"}, {"formula": "IrO2", "space_group": "P4_2/mnm", "share_of_atoms": 0.125, "formation_energy_eV_per_atom": -0.949, "structure_is_from": "the Materials Project"}, {"formula": "Ir", "share_of_atoms": 0.042}], "energy_above_that_mixture_meV_per_atom": -1}, "structure": {"cell": {"a": 5.469, "b": 9.002, "c": 5.512, "beta": 108.24}, "sites": [["Na", "2a", 0, 0, 0], ["Na", "4g", 0, 0.331, 0], ["Mg", "2d", 0, 0.5, 0.5], ["Ir", "4h", 0, 0.1614, 0.5], ["O", "4i", 0.2442, 0, 0.7155], ["O", "8j", 0.2318, 0.3288, 0.6977]], "relaxed_in": "r²SCAN", "before_relaxation": {"source": "a guess, made by putting other elements into another crystal's structure, and relaxing or resizing it with learned potentials", "space_group": "C2/m", "cell": {"a": 5.363, "b": 9.281, "c": 5.506, "beta": 108.95}, "sites": [["Na", "2a", 0, 0, 0], ["Na", "4g", 0, 0.3331, 0], ["Mg", "2d", 0, 0.5, 0.5], ["Ir", "4h", 0, 0.1667, 0.5], ["O", "4i", 0.2299, 0, 0.7033], ["O", "8j", 0.2366, 0.3311, 0.7029]]}}, "notes_on_the_results": {"notes": ["Through its 6 O, each Na shares edges with 6 Na, 2 Mg and 4 Ir, and corners with 2 Mg and 4 Ir. Through its 6 O, Mg shares edges with 6 Na and 6 Ir, and corners with 6 Na. Through its 6 O, Ir shares edges with 6 Na, 3 Mg and 3 Ir, and corners with 6 Na.", "The relaxed crystal is itself among the listed phases, one built by analogy with a form of Na₃MgRh₂O₆.", "The magnetic order is undecided, since the lowest states are too close to rank with confidence.", "The gap depends on the order: in r²SCAN and on the same k-points, another state, with a net moment of 1.0 μB per formula unit, has a gap that is 0.20 eV narrower.", "Where a spin is spread over several atoms, as here, the gap in r²SCAN was typically about half of HSE06's in our tests.", "The two runs' gaps are 0.50 eV with the coupling and 0.65 eV without it, and the gap that is given adds that change to the ground state's own. The spins' common axis was held where it started, and another may be lower in energy.", "With spin–orbit coupling, Ir's spin density can point many ways within each atom, and r²SCAN has no unique form for that. The run with it takes the locally collinear form, which follows the spin's direction at each point. The gap and Ir's spin can depend strongly on that choice, and on the code. The projected form, which is our DFT code's default and takes only the spin along one axis, tends to give narrower gaps, and the multicollinear form wider ones. None is known to be the most accurate. We haven't tested this form's energies or densities of states against another code."]}, "run_times": {"relaxation_and_ground_state": ["The learned potential PET-MAD, first guess at the structure, which DFT may not use (12 atoms): 10 s on 4 vCPUs (Intel Xeon).", "Our DFT code, r²SCAN single point, 7 runs (12 atoms): from 8 s (160 k-points, light settings) to 32 s (160 k-points, spin-polarised, light settings) on 4 vCPUs (Intel Xeon), summing to 1.9 min.", "Our DFT code, r²SCAN single point, 14 runs (spin-polarised): from 7 s (24 atoms, 80 k-points, light settings) to 21 s (24 atoms, 90 k-points, light settings) on 16 vCPUs, summing to 3.3 min.", "Our DFT code, r²SCAN relaxation (12 atoms, 288 k-points, spin-polarised, 10 steps): 34 s on 16 vCPUs (Intel Xeon).", "Our DFT code, r²SCAN single point with band energies, 2 runs (24 atoms, 144 k-points, spin-polarised): 55 s (bands at 61 k-points) and 1.7 min (bands at 276 k-points) on 16 vCPUs (Intel Xeon).", "Our DFT code, r²SCAN single point with band energies (24 atoms, 48 k-points, bands at 15 k-points, spin-polarised): 20 s on 16 vCPUs (Intel Xeon).", "Our DFT code, r²SCAN+SOC single point with band energies (24 atoms, 48 k-points, bands at 15 k-points, with a search for the band edges over many further k-points): 56 s on 16 vCPUs (Intel Xeon).", "Together these used 2.2 vCPU-hours."]}}